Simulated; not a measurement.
{"formula": "Gd2Ir2O7", "space_group": "Fd-3m", "property": "Mössbauer parameters", "of": {"nucleus": "155Gd"}, "method": {"name": "r²SCAN", "program": "dft", "known_error": "In our tests its isomer shifts missed 17 measured ones by 0.02 mm/s on average, of a range of 0.7."}, "notes": ["The parameters are for atoms at rest. Velocities are for the γ ray of 86.5 keV. The coupling is eQVzz, for the ground level's tabulated quadrupole moment Q of +1270 mb (Stone, IAEA, INDC(NDS)-0833, 2021).", "The isomer shift is against a source in SmPd₃, from the density at the nucleus by a straight line that is fitted to the measured shifts of 17 sites. Thirteen of those sites are in closely related silicides, and none is in an oxide. In our tests on three metals, Vzz was 0.4 to 1.6 times the measured one.", "Spin–orbit coupling is left out, which can move the gradients at and beside Gd and Ir. In our tests it moved some heavy elements' by next to nothing, and Bi's in Bi₂Se₃ by over half.", "The gradients are those of the magnetic state, whose order, uneven filling of the orbitals or slight distortion can give a site a gradient or an asymmetry that the structure's symmetry forbids.", "The remaining notes are on the crystal's structure and ground state.", "Without a U, r²SCAN can turn an insulating oxide or halide with moments into a metal.", "The magnetic orders were compared without spin–orbit coupling, which is strong on Ir, and can change which is lowest.", "r²SCAN can give a metal moments that are too large, or that the real one lacks, and can choose the wrong order."], "caution": "The crystal's structure or ground state is in some doubt; see the notes after the results.", "structure": {"origin_choice": 2, "cell": {"a": 10.249}, "sites": [["Gd", "16c", 0, 0, 0], ["Ir", "16d", 0.5, 0.5, 0.5], ["O", "8a", 0.125, 0.125, 0.125], ["O", "48f", 0.4151, 0.125, 0.125]], "relaxed_in": "r²SCAN", "starting_structure": "a guess, made by putting other elements into another crystal's structure, and relaxing or resizing it with learned potentials"}, "values": {"sites": {"Gd": {"isomer_shift_mm_per_s": 0.52, "quadrupole_coupling_mm_per_s": -10.28, "Vzz_1e21_V_per_m2": -23.4, "asymmetry": 0, "Vzz_axis": "along ⟨111⟩ (towards a neighbouring O)"}}}, "ground_state": {"method": "r²SCAN", "program": "dft", "energy_above_hull_meV_per_atom": 0, "magnetic_order": "ferromagnetic", "kind_of_order_is_decided_in_this_method": false}, "notes_on_the_results": {"notes": ["No hyperfine field is given, since in our tests at Eu and Gd its contact part was 3 to 8 times the whole measured field.", "The remaining notes are on the crystal's structure and ground state.", "The magnetic order is undecided, since the lowest states are too close to rank with confidence.", "The Ir ions lie on a symmetry axis and, by a rough count from the net moment, may have their d level partly filled, and no run started from a Jahn–Teller distortion that alternates from ion to ion. So r²SCAN could have missed a gap that needs such a distortion, or an order of the orbitals or charges.", "Spin–orbit coupling takes the ground state's density of states at the Fermi level from 0.26 to 0.37 per eV per atom."]}, "run_times": {"this_property": ["r²SCAN single point with electric field gradients, 2 runs (22 atoms, spin-polarised): 25 s (7×7×7 k-mesh) and 50 s (9×9×9 k-mesh) on 16 vCPUs (AMD EPYC)."]}}